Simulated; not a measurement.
{"formula": "SbO(PO4)", "space_group": "C2/c", "property": "surface energy and band edges", "of": {"face": "(0 0 1)", "termination": "half a plane of Sb, with O at 0.61 Å beneath it as cut"}, "method": {"name": "r²SCAN on a slab, with HSE06 for the band edges that are marked so", "program": "dft", "known_error": "In our tests on ten faces, ionisation energies were on average 0.4 eV off in HSE06 and 0.8 in r²SCAN, and up to 1.1 and 1.7 too low (MgO), and seven faces' affinities 0.3 and 0.4 eV off on average, and up to 0.9 and 1.2; the surface energy is untested."}, "notes": ["The band edges are the crystal's own, and leave out the face's states in the gap.", "The cut leaves half of one plane on each side, and a face that ends in a whole plane can have very different values.", "The cut breaks 10.9 Sb–O (1.91 to 2.00 Å) bonds per nm², for the two new faces together.", "The slab is bare and stoichiometric. A learned potential (PET-OMat) chose its cut and starting positions, from which r²SCAN relaxed it, with its middle held. A reconstruction may have been missed.", "The values leave out spin–orbit coupling.", "The remaining notes are on the crystal's structure and ground state.", "The gap in r²SCAN is typically 20 to 30% too narrow, by our tests."], "caution": "Some of these results are doubtful; see the notes after them.", "structure": {"cell": {"a": 6.794, "b": 8.089, "c": 7.06, "beta": 115.98}, "sites": [["Sb", "4a", 0, 0, 0], ["P", "4e", 0, 0.3323, 0.25], ["O", "4e", 0, 0.9097, 0.25], ["O", "8f", 0.0903, 0.2234, 0.1271], ["O", "8f", 0.1837, 0.4425, 0.4033]], "relaxed_in": "r²SCAN", "starting_structure": "a measured one from the Crystallography Open Database", "slab": {"atoms": 84, "thickness_A": 19.0, "surface_cell": {"a": 6.79, "b": 8.09, "gamma": 90.0}}}, "values": {"surface_energy_J_per_m2": 1.41, "ionisation_energy_eV": 7.95, "electron_affinity_eV": 4.25, "ionisation_energy_hse06_eV": 8.82, "electron_affinity_hse06_eV": 3.98, "gap_at_face_eV": 2.76, "filled_surface_states_above_valence_top_eV": 0.94, "tensile_surface_stress_averaged_over_directions_N_per_m": 0.2, "outer_atoms_move_out_from_slab_middle_A": {"Sb": -0.05}}, "ground_state": {"method": "r²SCAN", "program": "dft", "energy_above_hull_meV_per_atom": 0, "magnetic_order": "none"}, "notes_on_the_results": {"notes": ["Relaxing forms new O–O bonds of 1.46 Å.", "The surface stress isn't converged with thickness: a thinner slab gives 0.4 N/m.", "The remaining notes are on the crystal's structure and ground state.", "Learned potentials relaxed some other structures of this formula and put them higher, and DFT didn't calculate them, so one may still be lower."]}, "run_times": {"this_property": ["The learned potential PET-OMat, first guess at the structure, which DFT may not use (14 atoms): 8 s on 4 vCPUs (Intel Xeon).", "The learned potential PET-OMat, screening and relaxations of candidate slabs, 3 runs (at most 128 atoms): from 2.6 min (1 face) to 12 min (13 faces) on 16 vCPUs (AMD EPYC), summing to 18 min.", "r²SCAN relaxation in a fixed cell, 6 runs (cell with vacuum): from 32 s (42 atoms, 12 k-points, 7 steps) to 2.4 min (140 atoms, 6 k-points, 8 steps) on 16 vCPUs (Intel Xeon), summing to 8.5 min.", "r²SCAN single point, 13 runs: from 13 s (56 atoms, 4 k-points, cell with vacuum) to 5.6 min (70 atoms, 88 k-points, cell with vacuum) on 16 vCPUs, summing to 12 min.", "r²SCAN single point, 3 runs: from 19 s (14 atoms, 60 k-points) to 23 s (14 atoms, 72 k-points) on 4 vCPUs (Intel Xeon), summing to 64 s.", "r²SCAN single point with band energies, 3 runs (cell with vacuum): from 71 s (70 atoms, 12 k-points, bands at 29 k-points) to 2.6 min (140 atoms, 6 k-points, bands at 17 k-points) on 16 vCPUs (Intel Xeon), summing to 6.2 min.", "r²SCAN single point with band energies (14 atoms, 45 k-points, bands at 1 k-point): 10 s on 4 vCPUs (Intel Xeon).", "HSE06 single point with band energies (14 atoms, 45 k-points, bands at 2 k-points): 16 s on 16 vCPUs (Intel Xeon).", "HSE06 single point, 3 runs (cell with vacuum): from 46 s (42 atoms, 6 k-points) to 3.5 min (84 atoms, 4 k-points) on 16 vCPUs (Intel Xeon), summing to 5.4 min.", "Together these used 13 vCPU-hours.", "These runs were for 4 cuts of its faces together."]}}